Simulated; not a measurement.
{"formula": "Cs2CeAg2S4", "space_group": "C2/m", "property": "relaxed structure and formation energy", "method": {"name": "r²SCAN+rVV10", "program": "dft", "known_error": "On compounds with a large volume per atom in our tests, it missed measured formation enthalpies by 0.06 eV per atom and volumes by 1.7% on average. Its competing phases and elements may have used any of our builds. Put on one zero, their energies agreed within 0.13 meV per atom in nine of ten, but about one magnetic run in fifty ended in another state."}, "notes": ["A learned potential took the relaxation's first steps, and DFT finished it. No distortion of lower symmetry was looked for, except any that an order of spins or orbitals brings, so the crystal may be unstable against one.", "The hull is built from a list of measured and predicted phases of these elements, in the same method. Most of those were relaxed by a learned potential and then loosely by DFT, which in a few left the potential's cell as it was.", "In our tests the cohesive energies of 22 transition metals missed by 0.4 eV per atom on average, and a compound carries its elements' errors in proportion.", "A label such as S1 counts that element's sites, in the structure's order.", "The formation energy is relative to bcc Cs, fcc Ag, fcc Ce and orthorhombic S₈.", "Our list of phases has no other structure of this formula, so none was compared.", "r²SCAN leaves the 4f electron of trivalent Ce at the Fermi level, which can make an insulator a metal. A partly filled 4f shell has several states in r²SCAN, and a calculation can end in one that is up to 0.1 eV per atom above the lowest.", "r²SCAN+rVV10 puts Cu's and Ag's filled d levels too high, so such a compound's gap is typically 0.6 to 1.1 eV too narrow, and can close."], "caution": "Some of these results are doubtful; see the notes after them.", "values": {"formation_energy_eV_per_atom": -1.328, "energy_above_hull_meV_per_atom": 0, "cohesive_energy_eV_per_atom": 4.06, "band_gap_eV": 0.59, "gap_is_direct": false, "least_direct_gap_eV": 0.62, "density_g_per_cm3": 5.13, "volume_Å3_per_atom": 26.96, "magnetic_order": "none", "dimensions_of_bonding": 3, "is_polar": false, "nearest_neighbours_Å": {"Ag–S": 2.52, "Ce–S": 2.75, "Cs–S": 3.5}, "neighbours": {"Cs": "7 S at 3.50 to 3.64 Å", "Ag": "4 S (1 at 2.52, 2 at 2.58 and 1 at 2.67 Å), 2 Ag at 2.93 Å and 2 Ce at 3.46 Å [AgS₄ tetrahedron, angles 104 to 116°]", "Ce": "6 S (2 at 2.75 and 4 at 2.79 Å) and 4 Ag at 3.46 Å [CeS₆ octahedron, angles 83 to 97°]", "S1": "3 Ag (2 at 2.58 and 1 at 2.67 Å), 1 Ce at 2.75 Å and 3 Cs (2 at 3.50 and 1 at 3.51 Å)", "S2": "1 Ag at 2.52 Å, 2 Ce at 2.79 Å and 4 Cs (2 at 3.61 and 2 at 3.64 Å)"}, "shortest_distances_of_other_pairs_Å": {"Cs–Ag": 3.84, "Cs–Cs": 3.94}, "lowest_mixture_of_other_formulas": [{"formula": "CsCeAgS3", "space_group": "Cmcm", "share_of_atoms": 0.667, "formation_energy_eV_per_atom": -1.551, "structure_is_by_analogy": true}, {"formula": "CsAgS", "space_group": "Cmcm", "share_of_atoms": 0.333, "formation_energy_eV_per_atom": -0.811, "structure_is_by_analogy": true}], "energy_above_that_mixture_meV_per_atom": -23}, "structure": {"cell": {"a": 15.121, "b": 4.175, "c": 8.112, "beta": 108.63}, "sites": [["Cs", "4i", 0.1372, 0, 0.5651], ["Ag", "4i", 0.3208, 0, 0.0193], ["Ce", "2a", 0, 0, 0], ["S", "4i", 0.1886, 0, 0.1724], ["S", "4i", 0.4871, 0, 0.2202]], "relaxed_in": "r²SCAN+rVV10", "before_relaxation": {"source": "a calculated one from the Alexandria database", "space_group": "C2/m", "cell": {"a": 15.324, "b": 4.244, "c": 8.209, "beta": 108.65}, "sites": [["Cs", "4i", 0.1374, 0, 0.5674], ["Ag", "4i", 0.3221, 0, 0.0169], ["Ce", "2a", 0, 0, 0], ["S", "4i", 0.1881, 0, 0.17], ["S", "4i", 0.4876, 0, 0.2166]]}}, "notes_on_the_results": {"notes": ["With a gap as narrow as this crystal's, r²SCAN+rVV10 can put the wrong valley lowest, as it does in Ge.", "Through its 4 S, Ag shares edges with 2 Ag and 2 Ce, and corners with 2 Ag (Ag–S–Ag 108°) and 1 Ce. Through its 6 S, Ce shares edges with 4 Ag and 2 Ce, and corners with 2 Ag. That count leaves out Cs.", "No moments survive from a start with parallel spins.", "The band gap is indirect, from the zone-boundary point k = (0, 0, 0.5) to the zone-boundary point k = (0.5, 0.5, 0). The least direct gap lies at the zone-boundary point k = (0, 0, 0.5). Here k is in the reciprocal axes of the conventional cell.", "Its Ce comes out tetravalent, with no moment, which is doubtful in a compound without N, O, F or Cl: in our tests Ce was trivalent in all 30 such compounds that had a gap and a measured structure, though most of their formulas ask for that. So the real crystal, if it exists, may have moments on Ce, and then a narrower gap or none, whatever the method's usual error."]}, "run_times": {"relaxation_and_ground_state": ["The learned potential PET-MAD, first guess at the structure, which DFT may not use (9 atoms): 12 s on 4 vCPUs (Intel Xeon).", "r²SCAN+rVV10 single point, 2 runs (9 atoms): 19 s (36 k-points, spin-polarised) and 30 s (160 k-points) on 4 vCPUs (Intel Xeon).", "r²SCAN+rVV10 single point (9 atoms, 192 k-points): 9 s on 16 vCPUs (Intel Xeon).", "r²SCAN+rVV10 relaxation (9 atoms, 80 k-points, 5 steps): 13 s on 16 vCPUs (Intel Xeon).", "r²SCAN+rVV10 single point with band energies, 2 runs (9 atoms, 108 k-points): 6 s (bands at 33 k-points) and 16 s (bands at 179 k-points) on 16 vCPUs.", "Together these used 16 vCPU-minutes."]}}